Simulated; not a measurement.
{"formula": "Mg3CoCl8", "space_group": "R-3m", "property": "altermagnetism and spin splitting", "method": {"name": "r²SCAN+U+rVV10 (U = 2.3 eV on Co)", "program": "dft", "known_error": "Its classing of a given order agreed with a second analysis for all 137 antiferromagnets in our tests, so it is as sure as the calculated order and structure."}, "notes": ["These values belong to the calculated collinear order, which may well not be the real one, and another order would have others.", "The remaining notes are on the crystal's structure and ground state.", "In our tests on five chlorides and bromides, the gap in r²SCAN with a U was up to 1.5 eV too narrow.", "r²SCAN+U+rVV10 can choose the wrong magnetic order, or give one to a crystal that really has none."], "values": {"is_altermagnet": false, "largest_spin_moment_within_a_sphere_μB": 2.68}, "structure": {"cell": {"a": 7.209, "c": 17.446}, "sites": [["Mg", "9d", 0.5, 0, 0.5], ["Co", "3b", 0, 0, 0.5], ["Cl", "6c", 0, 0, 0.2452], ["Cl", "18h", 0.1647, 0.8353, 0.5777]], "relaxed_in": "r²SCAN+U+rVV10 (U = 2.3 eV on Co)", "starting_structure": "a calculated one from the Alexandria database"}, "ground_state": {"method": "r²SCAN+U+rVV10", "program": "dft", "energy_above_hull_meV_per_atom": 2, "magnetic_order": "antiferromagnetic"}, "notes_on_the_results": {"notes": ["In the calculated order, spins are opposed in 2/3 of the Co–Co pairs at 7.15 Å and in 2/3 at 7.21 Å. The real crystal's pattern can be another.", "It isn't an altermagnet, since a translation takes one spin's atoms to the other's, which makes the two spins' bands the same at every k-point. None of the orders that were searched is one.", "The remaining notes are on the crystal's structure and ground state.", "The crystal's relaxation began in space group C2/m with 12 atoms in the primitive cell, and ended within 0.03 Å of the higher symmetry of space group R-3m.", "The spins lie 7.2 Å or more apart and hardly couple, so they would be paramagnetic at all but the lowest temperatures."]}}